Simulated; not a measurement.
{"material": "7 layers of WSe₂, stacked as AbA BcB CaC AbA BcB CaC AbA", "series": ["7 layers of WSe₂: the stacking changes", "WSe₂ in rhombohedral (ABC) stacking: the number of layers changes"], "method": "Plane-wave PAW DFT in VASP, with static nuclei and a dipole correction, for a free-standing stack. It's relaxed in r²SCAN+rVV10 at 380 eV and 12×12 k-points, and again in each of rev-vdW-DF2, optB86b-vdW and LDA, on that method's own lattice. The lattice is the lone layer's. HSE06-D3(BJ) gives single points on the r²SCAN+rVV10 structures, at 350 eV and 6×6 k-points. Levels are generalised Kohn–Sham ones, on the mesh and the lines of symmetry, or for HSE06 on its mesh and at the main method's edges and valleys. Spin–orbit coupling is left out unless it's named, and starts with spin were tried in r²SCAN+rVV10. Each layer's type of structure is assumed, and it may never have been made in that form. The stacking is chosen, and keeps its threefold symmetry. It needn't be the lowest. The FFT grids are set by hand, so that compared runs share them, and VASP warns wherever one is under its accurate size.", "definitions": "A stacking's letters are its planes' sites from the bottom, with capitals for the anions and a space between layers. Two layers are parallel if the sites run the same way from the first plane of each to its second. The binding energy is against the layers alone on the same lattice, per area of one interface, and a spacing is between the facing planes of atoms. The potential's step is the electrostatic potential in the vacuum above less that below, and so is positive where the dipole points up. An electron's vacuum level is that much higher below than above. The polarisation is the dipole per area, which is ε₀ times the step. The moved electrons are those that cross the middle of a gap as the layers are put together.", "known_errors": ["Against measurements, r²SCAN+rVV10's mean absolute error, as a share of their mean, is 16% for the steps of BN's and four dichalcogenides' parallel stacks of 2 to 6 layers (chiefly Wang et al., arXiv:2108.07659, and Cao et al., arXiv:2407.20303; 14 values, mostly too low; 18% in changes between like cases, with 13 of 16 the right way; mark met); 0.3% for hexagonal layers' lattice constants, against their bulk crystals' (11 values, mostly too high; 2.2% in changes between like cases, with 53 of 53 the right way; mark met); 1.6% for the distances between layers' middles, against their bulk crystals' (13 values, mostly too high; 3.4% in changes between like cases, with 67 of 67 the right way; mark met). The marks are our own, and were set beforehand.", "r²SCAN+rVV10's steps are 10% off measured ones in bilayers and 20% in thicker stacks, for BN and dichalcogenides. It puts MoS₂'s above those of WS₂, MoSe₂ and WSe₂, where the one study of all four puts it lowest.", "The LDA has no long-range dispersion. Its binding energies in an early sample of bilayers differ from r²SCAN+rVV10's by 34% (144 cases, mostly below, and 50% at worst).", "Band edges and gaps weren't checked against measurements. These methods' gaps, HSE06's included, are usually under a free layer's quasiparticle gap."], "layers": [{"layer": "WSe₂", "structure": "trigonal prismatic (H)", "r²SCAN+rVV10": {"own_lattice_constant_A": 3.303, "strain_percent": 0.0, "size_of_its_own_step_V": 0.0}}], "each_layer_against_the_one_below": ["parallel", "parallel", "parallel", "parallel", "parallel", "parallel"], "lattice_constant_A": {"r²SCAN+rVV10": 3.303, "rev-vdW-DF2": 3.299, "optB86b-vdW": 3.297, "LDA": 3.252}, "binding_energy_meV_per_A2": {"r²SCAN+rVV10": 21.97, "LDA": 12.44}, "spacings_from_the_bottom_A": {"r²SCAN+rVV10": [3.274, 3.265, 3.262, 3.262, 3.265, 3.275], "rev-vdW-DF2": [3.18, 3.179, 3.179, 3.179, 3.179, 3.181], "optB86b-vdW": [3.196, 3.196, 3.197, 3.197, 3.196, 3.197], "LDA": [3.075, 3.086, 3.089, 3.089, 3.086, 3.076]}, "potential's_step_mV": {"r²SCAN+rVV10": -294.9, "rev-vdW-DF2": -323.4, "optB86b-vdW": -304.8, "LDA": -395.6, "HSE06-D3(BJ)": -278.0}, "methods_agree_on_its_sign": "yes", "polarisation_pC_per_m": {"r²SCAN+rVV10": -2.611, "rev-vdW-DF2": -2.863, "optB86b-vdW": -2.699, "LDA": -3.503, "HSE06-D3(BJ)": -2.461}, "rise_of_the_mean_potential_at_the_atoms_from_each_layer_to_the_next_mV": {"r²SCAN+rVV10": [-40.4, -49.1, -49.6, -49.7, -49.6, -55.1], "rev-vdW-DF2": [-43.0, -53.7, -54.0, -54.0, -54.1, -62.6], "rev-vdW-DF2 with spin–orbit coupling": [-42.7, -53.4, -53.6, -53.7, -53.7, -61.9], "optB86b-vdW": [-41.0, -50.8, -50.8, -50.8, -50.9, -58.6], "LDA": [-52.6, -65.9, -65.3, -65.1, -65.4, -78.5], "HSE06": [-37.4, -46.3, -46.7, -46.9, -46.8, -52.5]}, "electrons_moved_up_across_each_gap_1e12_per_cm2": {"r²SCAN+rVV10": [1.35, 1.46, 1.47, 1.47, 1.46, 1.5]}, "gap_eV": {"r²SCAN+rVV10": 1.113, "rev-vdW-DF2": 0.907, "rev-vdW-DF2 with spin–orbit coupling": 0.727, "optB86b-vdW": 0.945, "LDA": 0.791, "HSE06": 1.514}, "valence_and_conduction_edges_against_the_vacuum_above_eV": {"r²SCAN+rVV10": [-5.14, -4.027], "rev-vdW-DF2": [-5.166, -4.259], "rev-vdW-DF2 with spin–orbit coupling": [-5.085, -4.358], "optB86b-vdW": [-5.128, -4.183], "LDA": [-5.162, -4.371], "HSE06": [-5.311, -3.797]}, "their_places": {"r²SCAN+rVV10": ["Γ, with 0%, 0%, 2%, 9%, 30%, 44% and 16% on the layers from the bottom", "0.56 of the way from Γ to K, with 23%, 38%, 26%, 10%, 3%, 1% and 0% on the layers from the bottom"], "rev-vdW-DF2 with spin–orbit coupling": ["K, with 0%, 0%, 0%, 0%, 0%, 1% and 99% on the layers from the bottom", "0.56 of the way from Γ to K, with 27%, 38%, 24%, 9%, 2%, 0% and 0% on the layers from the bottom"], "HSE06": ["Γ, with 0%, 0%, 2%, 11%, 31%, 41% and 14% on the layers from the bottom", "0.56 of the way from Γ to K, with 21%, 36%, 26%, 12%, 4%, 1% and 0% on the layers from the bottom"]}, "r²SCAN+rVV10_structure": {"cell_A": [[2.8606, -1.6516, 0.0], [2.8606, 1.6516, 0.0], [0.0, 0.0, 57.0]], "fractional_positions": {"Se": "0.0000 0.0000 0.1233; 0.0000 0.0000 0.1818; 0.3333 0.3333 0.2392; 0.3333 0.3333 0.2977; 0.6667 0.6667 0.3550; 0.6667 0.6667 0.4135; 0.0000 0.0000 0.4707; 0.0000 0.0000 0.5292; 0.3333 0.3333 0.5865; 0.3333 0.3333 0.6450; 0.6667 0.6667 0.7023; 0.6667 0.6667 0.7608; 0.0000 0.0000 0.8182; 0.0000 0.0000 0.8767", "W": "0.3333 0.3333 0.1525; 0.6667 0.6667 0.2685; 0.0000 0.0000 0.3842; 0.3333 0.3333 0.5000; 0.6667 0.6667 0.6157; 0.0000 0.0000 0.7315; 0.3333 0.3333 0.8475"}}, "run_times": ["r²SCAN+rVV10 relaxation in VASP, 3 runs (3 atoms): 64 to 196 s each on 8 vCPUs (AMD EPYC).", "r²SCAN+rVV10 relaxation in VASP (21 atoms): 1,362 s on 32 vCPUs (AMD EPYC).", "r²SCAN+rVV10 single point and bands in VASP (21 atoms): 556 s on 32 vCPUs (AMD EPYC).", "rev-vdW-DF2 relaxation in VASP, 2 runs (3 atoms): 64 to 74 s each on 8 vCPUs (AMD EPYC).", "rev-vdW-DF2 relaxation in VASP (21 atoms): 515 s on 32 vCPUs (AMD EPYC).", "rev-vdW-DF2 single point and bands in VASP (21 atoms): 278 s on 32 vCPUs (AMD EPYC).", "rev-vdW-DF2 single point and bands with spin–orbit coupling in VASP (21 atoms): 1,911 s on 32 vCPUs (AMD EPYC).", "optB86b-vdW relaxation in VASP, 2 runs (3 atoms): 81 to 100 s each on 8 vCPUs (AMD EPYC, Intel Xeon).", "optB86b-vdW relaxation in VASP (21 atoms): 336 s on 32 vCPUs (Intel Xeon).", "optB86b-vdW single point and bands in VASP (21 atoms): 329 s on 32 vCPUs (AMD EPYC).", "LDA relaxation in VASP, 2 runs (3 atoms): 29 to 35 s each on 8 vCPUs (AMD EPYC).", "LDA relaxation in VASP (21 atoms): 405 s on 32 vCPUs (AMD EPYC).", "LDA single point and bands in VASP (21 atoms): 266 s on 32 vCPUs (AMD EPYC).", "r²SCAN+rVV10 single points with spin in VASP (21 atoms): 1,210 s on 32 vCPUs (AMD EPYC).", "r²SCAN+rVV10 single points of the layers, together and alone, in VASP (21 atoms): 564 s on 32 vCPUs (Intel Xeon).", "HSE06-D3(BJ) single point in VASP (21 atoms): 2,949 s on 32 vCPUs (AMD EPYC)."]}